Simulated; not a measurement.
{"formula": "Fe2Ir3Zn", "space_group": "P4/mmm", "property": "magnetic ground state among collinear orders", "method": {"name": "r²SCAN", "program": "dft", "known_error": "On metals of V to Ni other than oxides and halides in our tests, it told rightly whether a magnet has a net moment or is an antiferromagnet in 82 of 96, made strong magnets' net moments 14% too large on average, and gave moments to 13 of 22 that have no magnetic order. Its competing phases and elements may have used any of our builds. Put on one zero, their energies agreed within 0.13 meV per atom in nine of ten, but about one magnetic run in fifty ended in another state."}, "notes": ["The moments are spins alone, and a site's is that within a sphere whose radius is about 0.4 of its atom's shortest bond.", "A label such as Ir1 counts that element's sites, in the structure's order.", "The values with spin–orbit coupling rest on a further run, with no atom moved and the spins started along c. All the others leave it out.", "Moments that are too large can reverse the polarisation's sign, as they do in iron.", "r²SCAN puts the magnetic metals Cr, Fe and Co too low in energy beside many of their compounds, so one that has been made can seem unstable, most of all where that element is among its competing phases.", "In our tests r²SCAN made most magnetic metals' net moments too large, a few by over half. A weak moment can be several times too large, and even a large one may not be real.", "The magnetic orders were compared without spin–orbit coupling, which is strong on Ir, and can change which is lowest."], "caution": "Some of these results are doubtful; see the notes after them.", "values": {"magnetic_order": "ferromagnetic", "kind_of_order_is_decided_in_this_method": true, "net_moment_μB_per_formula_unit": 9.13, "magnetisation_T": 1.31, "site_moments_μB": {"Fe": 3.43, "Ir1": 1.01, "Ir2": 0.68}, "spin_polarisation_at_fermi_level_percent": -14, "with_spin_orbit": {"sizes_of_spin_moments_μB": {"Fe": 3.44, "Ir": {"from": 0.68, "to": 1.0}}, "net_spin_moment_μB_per_formula_unit": 9.17}, "without_it_on_the_same_k_points": {"sizes_of_spin_moments_μB": {"Fe": 3.46, "Ir": {"from": 0.7, "to": 1.03}}, "net_spin_moment_μB_per_formula_unit": 9.29}, "list_of_orders": [{"order": "parallel spins", "energy_meV_per_magnetic_atom": 0}, {"order": "spins opposed in none of the Fe–Fe pairs at 3.02 Å, all at 3.05 Å and none at 5.92 Å", "energy_meV_per_magnetic_atom": 13.2}, {"order": "spins opposed in all of the Fe–Fe pairs at 3.02 Å, all at 3.05 Å and all at 5.92 Å", "energy_meV_per_magnetic_atom": 29}, {"order": "spins opposed in all of the Fe–Fe pairs at 3.02 Å, all at 3.05 Å and none at 5.92 Å", "energy_meV_per_magnetic_atom": 36}]}, "structure": {"cell": {"a": 3.015, "c": 8.966}, "sites": [["Fe", "2g", 0, 0, 0.17], ["Ir", "1c", 0.5, 0.5, 0], ["Ir", "2h", 0.5, 0.5, 0.3292], ["Zn", "1b", 0, 0, 0.5]], "relaxed_in": "r²SCAN", "starting_structure": "a calculated one from the Alexandria database"}, "ground_state": {"method": "r²SCAN", "program": "dft", "energy_above_hull_meV_per_atom": 20}, "notes_on_the_results": {"notes": ["By their coarse meshes of k-points, the list's energies can be several meV off.", "The polarisation is averaged over about 0.1 eV, and is negative since it favours the minority spin.", "The crystal's relaxation moved far from the starting structure.", "This is the lowest state found from 20 collinear starts. The list's distances and energies, per Fe, are from rougher runs with fewer k-points, on the structure relaxed from parallel spins. With the two compared states relaxed and with the full k-points, the best other state lies 8.3 meV per Fe higher. The list leaves out further states, from +37 up."]}}